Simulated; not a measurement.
{"formula": "Pd2RhO6", "space_group": "P4_2/mnm", "property": "orbital make-up of the electronic states", "method": {"name": "r²SCAN, with Löwdin's projections of the states", "program": "our DFT code", "known_error": "In our tests on 61 crystals, our DFT code and VASP agreed within 0.05 eV on a centre and 1 point on a share nine times in ten, but another choice of orbitals often changes a share by 10 to 60% of itself, and typically moves a centre by 0.1 eV, or by 0.3 for an early metal's d and 0.7 for a metal's p."}, "notes": ["Our DFT code projects the states on free atoms' orbitals, made orthogonal by Löwdin's method, and our own script averages over energy, so counts and shares are approximate.", "A shell's centre is the mean energy of the middle 80% of its filled states, over all its element's atoms, and its marks are the means around their 10% and 90% points. Its count includes its share of the bonds, so a formally empty shell has one too.", "What a shell has below the lowest energy that is counted, as in the 2s bands of N, O and F, is left out, so its count can be short.", "Energies are from the Fermi level, and states are counted down to −12 eV. A shell may have gaps between its marks, so its centre is a mean and needn't be a level. Weight in a distant band can pull a mark far out, and the centre too.", "Densities of states are of both spins, and are converged to about 5%, except beside narrow peaks and in dips. Those at the Fermi level are averaged over about 0.1 eV, so beside a steep edge they take in its tail.", "The rest of the states lies in shells that aren't named, such as most elements' outer s, or in no orbital, as between the atoms. Most metals' empty p shells aren't projected on, so their neighbours' counts and shares take in part of that weight.", "The remaining notes are on the crystal's structure and ground state.", "Without a U, r²SCAN can turn an insulating oxide or halide with moments into a metal.", "r²SCAN can give a metal moments that are too large, or that the real one lacks, and can choose the wrong order."], "caution": "The crystal's structure or ground state is in some doubt; see the notes after the results.", "structure": {"cell": {"a": 4.519, "c": 9.377}, "sites": [["Pd", "4e", 0, 0, 0.333], ["Rh", "2a", 0, 0, 0], ["O", "4f", 0.3026, 0.3026, 0], ["O", "8j", 0.3087, 0.3087, 0.3349]], "relaxed_in": "r²SCAN", "starting_structure": "a calculated one from the Alexandria database"}, "values": {"filled_shells": {"Pd 4d": {"electrons_per_atom": 7.8, "centre_eV": -4.43, "lower_mark_eV": -7.4, "upper_mark_eV": -1.5}, "Rh 4d": {"electrons_per_atom": 6.8, "centre_eV": -3.91, "lower_mark_eV": -7.3, "upper_mark_eV": -0.8}, "O 2p": {"electrons_per_atom": 4.8, "centre_eV": -4.15, "lower_mark_eV": -7.3, "upper_mark_eV": -1.1}}, "states_at_the_fermi_level_per_eV_per_atom": 0.38, "mean_states_per_eV_per_atom_in_ranges_from_the_fermi_level": {"−1.5 to 0 eV": 0.54, "−0.3 to 0 eV": 0.37, "0 to 0.3 eV": 0.35, "0 to 1.5 eV": 0.38}, "shares_at_the_fermi_level_percent": {"O 2p": 41, "Pd 4d": 30, "Rh 4d": 20, "the rest": 9}, "states_at_the_fermi_level_per_eV_per_atom_of_its_element": {"Pd 4d": 0.52, "Rh 4d": 0.69, "O 2p": 0.23}}, "ground_state": {"method": "r²SCAN", "program": "our DFT code", "energy_above_hull_meV_per_atom": 31, "magnetic_order": "ferromagnetic", "kind_of_order_is_decided_in_this_method": false}, "notes_on_the_results": {"notes": ["Within 1.5 eV of the Fermi level the density of states, per eV and atom and averaged over about 0.1 eV, is highest (0.79) at the lower end of that range. Within 1.5 eV of the Fermi level it is lowest (0.29) at the upper end of that range.", "The remaining notes are on the crystal's structure and ground state.", "The magnetic order is undecided, since the lowest states are too close to rank with confidence.", "The ground state leaves out spin–orbit coupling, which is strong on Rh, and can change or remove the moments, and with them the order and any gap."]}, "run_times": {"this_property": ["Our DFT code, r²SCAN single point with density of states (18 atoms, 256 k-points, 1,575-point k-mesh for the density of states, spin-polarised): 27 s on 16 vCPUs (AMD EPYC)."]}}